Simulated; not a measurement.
{"formula": "Cr(PO4)(OH)", "space_group": "P-1", "property": "band gap", "method": {"name": "HSE06, without phonons or spin–orbit coupling", "program": "dft", "known_error": "In our tests on 44 magnetic insulators of 3d metals, HSE06 missed the measured gap, mostly an edge of absorption, by 0.7 eV on average, and was usually too wide."}, "notes": ["The least direct gap is taken within one spin.", "HSE06's band edges were sought on its k-mesh, at points where the ground state's bands lie at or near their edges, and where its own levels pointed to a narrower gap. So a place that symmetry doesn't fix is usually taken from those bands, and is only rough.", "HSE06 can hold up moments and open a false gap in a compound that is really a metal, as many with one d electron or a mixed valence are.", "Coordinates of k are in the reciprocal axes of the conventional cell.", "The remaining notes are on the crystal's structure and ground state.", "r²SCAN+U can choose the wrong magnetic order, or give one to a crystal that really has none."], "caution": "The crystal's structure or ground state is in some doubt; see the notes after the results.", "values": {"band_gap_eV": 1.63, "gap_type": "indirect", "valence_top_at": "near k = (0.53, −0.31, 0.02)", "conduction_bottom_at": "near k = (−0.38, 0.01, 0.48)", "least_direct_gap_eV": 1.71, "least_direct_gap_at": "near k = (−0.34, 0.05, 0.37)", "sizes_of_the_largest_moments_within_atomic_spheres_μB": {"Cr": 1.74}}, "structure": {"cell": {"a": 5.148, "b": 5.119, "c": 7.09, "alpha": 105.84, "beta": 107.69, "gamma": 100.98}, "sites": [["Cr", "1a", 0, 0, 0], ["Cr", "1b", 0, 0, 0.5], ["H", "2i", 0.3165, -0.0636, 0.3025], ["P", "2i", 0.3214, 0.6706, 0.7637], ["O", "2i", 0.1006, 0.6806, 0.8672], ["O", "2i", 0.1162, 0.9348, 0.258], ["O", "2i", 0.2559, 0.3647, 0.6119], ["O", "2i", 0.3073, 0.8682, 0.632], ["O", "2i", 0.3768, 0.2415, 0.0729]], "relaxed_in": "r²SCAN+U (U = 1 eV on Cr)", "starting_structure": "a calculated one from the Materials Project"}, "ground_state": {"method": "r²SCAN+U", "program": "dft", "energy_above_hull_meV_per_atom": 36, "band_gap_eV": 0.0, "magnetic_order": "ferromagnetic"}, "notes_on_the_results": {"notes": ["Both edges belong to the majority spin.", "The structure was relaxed as a metal's, since r²SCAN+U leaves it no gap.", "The remaining notes are on the crystal's structure and ground state.", "The crystal comes out as a metal with its U, which suits insulators: a U favours moments, and an order of charges or orbitals that would open a gap can be missed."]}, "run_times": {"this_property": ["HSE06 single point with band energies, 3 runs (16 atoms, 96 k-points, spin-polarised): from 49 s (bands at 11 k-points) to 2.0 min (bands at 15 k-points) on 16 vCPUs, summing to 3.6 min."]}}